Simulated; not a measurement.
{"formula": "La2PdGa10", "space_group": "I4/mmm", "property": "Bader charges", "method": {"name": "r²SCAN, with Bader's analysis of the density", "program": "our DFT code", "known_error": "In our tests on over 100 crystals, our DFT code's and VASP's mean charges of an element differed by 0.01 e in the median, and by about 0.3 e at most, in perchlorates, where our DFT code's match a calculation with all the electrons."}, "notes": ["Sites are numbered by element in the order of the structure's list, and are given only where an element's atoms differ by 0.05 e or more.", "A Bader charge is not an oxidation state: in a salt it's usually smaller, and in an alloy it also counts how the atoms share the space.", "Our own script averages the atoms' charges, and gives any maximum of the density on a bond between two like atoms of a non-metal or metalloid to those atoms.", "Electrons between the atoms, as in an electride, count as an atom's unless the density has a maximum there."], "values": {"mean_charges_e": {"La": 1.47, "Pd": -0.93, "Ga": -0.2}, "charges_of_unlike_sites_e": {"Ga1": -0.24, "Ga2": -0.43, "Ga3": -0.49, "Ga4": 0.08}, "mean_basin_volumes_Å3": {"La": 23.2, "Pd": 19.8, "Ga": 18.8}}, "structure": {"cell": {"a": 4.416, "c": 26.056}, "sites": [["La", "4e", 0, 0, 0.1448], ["Pd", "2a", 0, 0, 0], ["Ga", "4d", 0, 0.5, 0.25], ["Ga", "4e", 0, 0, 0.3025], ["Ga", "4e", 0, 0, 0.3961], ["Ga", "8g", 0, 0.5, 0.0509]], "relaxed_in": "r²SCAN", "starting_structure": "a calculated one, made by putting other elements into a structure from the Materials Project or the Crystallography Open Database and relaxing it with the learned potential PET-OMat"}, "ground_state": {"method": "r²SCAN", "program": "our DFT code", "energy_above_hull_meV_per_atom": 0, "magnetic_order": "none"}, "run_times": {"this_property": ["Our DFT code, r²SCAN single point with Bader charges (13 atoms, 400 k-points): 44 s on 4 vCPUs (AMD EPYC)."]}}